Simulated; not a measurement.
{"formula": "Mn2FeSnO6", "space_group": "P1", "property": "band gap", "method": {"name": "HSE06, without phonons or spin–orbit coupling, but for the values that name the coupling", "program": "dft", "known_error": "In our tests on 44 magnetic insulators of 3d metals, HSE06 missed the measured gap, mostly an edge of absorption, by 0.7 eV on average, and was usually too wide."}, "notes": ["The least direct gap is taken within one spin.", "HSE06's band edges were sought on its k-mesh, at points where the ground state's bands lie at or near their edges, and where its own levels pointed to a narrower gap. So a place that symmetry doesn't fix is usually taken from those bands, and is only rough.", "HSE06 can hold up moments and open a false gap in a compound that is really a metal, as many with one d electron or a mixed valence are.", "That is with the moments along c, and is only an estimate, since a magnet's band edges may be other states in the two methods.", "Coordinates of k are in the reciprocal axes of the conventional cell.", "The remaining notes are on the crystal's structure and ground state.", "r²SCAN+U can choose the wrong magnetic order, or give one to a crystal that really has none."], "structure": {"cell": {"a": 5.2, "b": 5.17, "c": 5.504, "alpha": 89.78, "beta": 117.76, "gamma": 118.32}, "sites": [["Mn", "1a", 0, 0, 0], ["Mn", "1a", -0.017, 0.4958, 0.4709], ["Fe", "1a", 0.5619, 0.7878, 0.3562], ["Sn", "1a", 0.569, 0.2875, 0.8526], ["O", "1a", 0.0875, 0.41, 0.1849], ["O", "1a", 0.0888, 0.2127, 0.6635], ["O", "1a", 0.4743, 0.0664, 0.1502], ["O", "1a", 0.4886, 0.9038, 0.6608], ["O", "1a", 0.7816, 0.5822, 0.6595], ["O", "1a", 0.7654, 0.6746, 0.1784]], "relaxed_in": "r²SCAN+U (U = 1.7 eV on Mn and 2.5 eV on Fe)", "starting_structure": "a calculated one from the Alexandria database"}, "values": {"band_gap_eV": 1.73, "gap_type": "indirect", "valence_top_at": "Γ", "conduction_bottom_at": "zone-boundary point k = (0.5, 0, −0.5)", "least_direct_gap_eV": 1.89, "least_direct_gap_at": "near k = (−0.28, 0.43, 0.13)", "band_gap_with_spin_orbit_eV": 1.73, "sizes_of_the_largest_moments_within_atomic_spheres_μB": {"Mn": 4.08, "Fe": 3.94, "O": 0.1}}, "ground_state": {"method": "r²SCAN+U", "program": "dft", "energy_above_hull_meV_per_atom": 73, "band_gap_eV": 0.58, "band_gap_with_spin_orbit_eV": 0.58, "magnetic_order": "ferrimagnetic"}, "notes_on_the_results": {"notes": ["Both edges belong to the majority spin.", "Spin–orbit coupling doesn't change the gap in r²SCAN+U on this structure, and so is taken not to change HSE06's."]}, "run_times": {"this_property": ["HSE06 single point with band energies (10 atoms, 4×4×4 k-mesh, bands at 5 k-points, spin-polarised): 30 s on 16 vCPUs (AMD EPYC)."]}}